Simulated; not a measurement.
{"formula": "Sr2Pd4AsP3", "space_group": "P-4m2", "property": "plasma frequency and Fermi velocity", "method": {"name": "r²SCAN", "program": "The DFT code and BoltzTraP2 26.3.1", "known_error": "In our tests on 28 metals, its plasma frequencies missed the measured ones by 13% in the median and were mostly too high, most of all in the magnets Fe and FeSn, at 1.7 and 2.6 times the measured."}, "notes": ["BoltzTraP2 interpolated the bands from 720 irreducible k-points. The sums over the Fermi surface are at 300 K, without spin–orbit coupling. The plasma frequency is Drude's, unscreened. All electrons are taken to have one mean free path λ, which isn't calculated. Correlations that make electrons heavier are left out."], "values": {"plasma_frequency_eV": 4.06, "rms_fermi_velocity_1e5_m_per_s": 4.95, "resistivity_times_mean_free_path_1e-16_ohm_m2": 17.1, "lowest_plasma_frequency_eV": 2.4, "highest_plasma_frequency_eV": 4.67, "resistivity_times_mean_free_path_along_best_axis_1e-16_ohm_m2": 13.0, "resistivity_times_mean_free_path_along_worst_axis_1e-16_ohm_m2": 45.9}, "structure": {"cell": {"a": 4.348, "c": 9.824}, "sites": [["Sr", "2g", 0, 0.5, 0.2507], ["Pd", "1a", 0, 0, 0], ["Pd", "1b", 0.5, 0.5, 0], ["Pd", "2g", 0, 0.5, 0.6253], ["As", "1c", 0.5, 0.5, 0.5], ["P", "1d", 0, 0, 0.5], ["P", "2g", 0, 0.5, 0.8718]], "relaxed_in": "r²SCAN", "starting_structure": "a calculated one from the Alexandria database"}, "ground_state": {"method": "r²SCAN", "program": "dft", "energy_above_hull_meV_per_atom": 60, "magnetic_order": "none"}, "notes_on_the_results": {"notes": ["The plasma frequency is 4.67 eV in the ab plane and 2.40 along c, with a root mean square of 4.06. On their own k-mesh, these sums have 0.48 states per eV and atom at the Fermi level.", "The resistivity times λ is 13.0 × 10⁻¹⁶ Ω m² in the ab plane and 45.9 along c, with a harmonic mean of 17.1."]}, "run_times": {"this_property": ["r²SCAN single point with band energies (10 atoms, 256 k-points, bands at 50 k-points): 24 s on 4 vCPUs (AMD EPYC).", "r²SCAN single point with band energies, 6 runs (10 atoms, 256 k-points): from 15 s (bands at 126 k-points) to 35 s (bands at 320 k-points) on 16 vCPUs (AMD EPYC), summing to 2.5 min.", "BoltzTraP2, band interpolation and Boltzmann transport, 4 runs (10 atoms, 5 bands): from 6 s (50 irreducible k-points) to 12 s (720 irreducible k-points) on 4 vCPUs (AMD EPYC), summing to 35 s.", "Together these used 44 vCPU-minutes."]}}